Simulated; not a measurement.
{"formula": "Fe2IrPt6", "space_group": "Fmmm", "property": "orbital make-up of the electronic states", "method": {"name": "r²SCAN, with Löwdin's projections of the states", "program": "our DFT code", "known_error": "In our tests on 61 crystals, our DFT code and VASP agreed within 0.05 eV on a centre and 1 point on a share nine times in ten, but another choice of orbitals often changes a share by 10 to 60% of itself, and typically moves a centre by 0.1 eV, or by 0.3 for an early metal's d and 0.7 for a metal's p."}, "notes": ["Our DFT code projects the states on free atoms' orbitals, made orthogonal by Löwdin's method, and our own script averages over energy, so counts and shares are approximate.", "A shell's centre is the mean energy of the middle 80% of its filled states, over all its element's atoms, and its marks are the means around their 10% and 90% points. Its count includes its share of the bonds, so a formally empty shell has one too.", "Energies are from the Fermi level, and states are counted down to −12 eV. A shell may have gaps between its marks, so its centre is a mean and needn't be a level. Weight in a distant band can pull a mark far out, and the centre too.", "Densities of states are of both spins, and are converged to about 5%, except beside narrow peaks and in dips. Those at the Fermi level are averaged over about 0.1 eV, so beside a steep edge they take in its tail.", "The rest of the states lies in shells that aren't named, such as most elements' outer s, or in no orbital, as between the atoms. Most metals' empty p shells aren't projected on, so their neighbours' counts and shares take in part of that weight.", "These states are calculated without spin–orbit coupling, which would split Ir 5d and Pt 5d.", "The remaining notes are on the crystal's structure and ground state.", "r²SCAN puts the magnetic metals Cr, Fe and Co too low in energy beside many of their compounds, so one that has been made can seem unstable, most of all where that element is among its competing phases.", "r²SCAN can give a metal moments that are too large, or that the real one lacks, and can choose the wrong order."], "structure": {"cell": {"a": 3.876, "b": 11.634, "c": 11.666}, "sites": [["Fe", "8i", 0, 0, 0.342], ["Ir", "4a", 0, 0, 0], ["Pt", "8h", 0, 0.3362, 0], ["Pt", "16m", 0, 0.1572, 0.1696]], "relaxed_in": "r²SCAN", "starting_structure": "a calculated one from the Alexandria database"}, "values": {"filled_shells": {"Fe 3d": {"electrons_per_atom": 6.4, "centre_eV": -4.01, "lower_mark_eV": -6.1, "upper_mark_eV": -1.3}, "Ir 5d": {"electrons_per_atom": 8.0, "centre_eV": -3.33, "lower_mark_eV": -6.3, "upper_mark_eV": -0.6}, "Pt 5d": {"electrons_per_atom": 9.0, "centre_eV": -3.64, "lower_mark_eV": -6.3, "upper_mark_eV": -1.1}}, "states_at_the_fermi_level_per_eV_per_atom": 0.67, "mean_states_per_eV_per_atom_in_ranges_from_the_fermi_level": {"−1.5 to 0 eV": 0.99, "−0.3 to 0 eV": 0.64, "0 to 0.3 eV": 0.64, "0 to 1.5 eV": 0.88}, "shares_at_the_fermi_level_percent": {"Pt 5d": 52, "Ir 5d": 17, "Fe 3d": 16, "the rest": 15}, "states_at_the_fermi_level_per_eV_per_atom_of_its_element": {"Fe 3d": 0.47, "Ir 5d": 1.04, "Pt 5d": 0.52}}, "ground_state": {"method": "r²SCAN", "program": "our DFT code", "energy_above_hull_meV_per_atom": 40, "magnetic_order": "antiferromagnetic"}, "notes_on_the_results": {"notes": ["Within 1.5 eV of the Fermi level the density of states, per eV and atom and averaged over about 0.1 eV, is highest (1.39) at the lower end of that range. Within 1.5 eV of the Fermi level it is lowest (0.53) at the upper end of that range."]}, "run_times": {"this_property": ["Our DFT code, r²SCAN single point with density of states (18 atoms, 300 k-points, 1,944-point k-mesh for the density of states, spin-polarised): 4.9 min on 16 vCPUs (AMD EPYC)."]}}